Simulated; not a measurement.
{"formula": "RbTlGe2Br6", "space_group": "C2/c", "property": "Bader charges", "method": {"name": "r²SCAN+rVV10, with Bader's analysis of the density", "program": "our DFT code", "known_error": "In our tests on over 100 crystals, our DFT code's and VASP's mean charges of an element differed by 0.01 e in the median, and by about 0.3 e at most, in perchlorates, where our DFT code's match a calculation with all the electrons."}, "notes": ["A Bader charge is not an oxidation state: in a salt it's usually smaller, and in an alloy it also counts how the atoms share the space.", "Our own script averages the atoms' charges, and gives any maximum of the density on a bond between two like atoms of a non-metal or metalloid to those atoms.", "The values leave out spin–orbit coupling.", "The remaining notes are on the crystal's structure and ground state.", "Without spin–orbit coupling, the gap in r²SCAN+rVV10 of a halide of Tl or Pb is typically about 10% too narrow."], "caution": "The crystal's structure or ground state is in some doubt; see the notes after the results.", "structure": {"cell": {"a": 10.511, "b": 15.156, "c": 11.46, "beta": 131.91}, "sites": [["Rb", "4e", 0, 0.0461, 0.25], ["Tl", "4e", 0, 0.7786, 0.25], ["Ge", "8f", 0.0463, 0.3676, 0.1251], ["Br", "8f", 0.1897, 0.0623, 0.6402], ["Br", "8f", 0.1224, 0.4023, 0.9648], ["Br", "8f", 0.1695, 0.2146, 0.1969]], "relaxed_in": "r²SCAN+rVV10", "starting_structure": "a calculated one from the Alexandria database"}, "values": {"mean_charges_e": {"Rb": 0.85, "Tl": 0.71, "Ge": 0.94, "Br": -0.57}, "mean_basin_volumes_Å3": {"Rb": 28.3, "Tl": 31.9, "Ge": 24.2, "Br": 37.8}}, "ground_state": {"method": "r²SCAN+rVV10", "program": "our DFT code", "energy_above_hull_meV_per_atom": 36, "magnetic_order": "none"}, "notes_on_the_results": {"notes": ["The remaining notes are on the crystal's structure and ground state.", "The crystal's relaxation moved far from the starting structure."]}, "run_times": {"this_property": ["Our DFT code, r²SCAN+rVV10 single point with Bader charges (20 atoms, 80 k-points): 32 s on 16 vCPUs (Intel Xeon)."]}}